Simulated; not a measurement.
{"formula": "CaSeO3", "space_group": "P2_1/c", "property": "effective masses", "method": {"name": "r²SCAN without spin–orbit coupling or phonons, as the bare bands' conductivity masses, averaged over each edge's carriers at 300 K", "program": "The DFT code and BoltzTraP2 26.3.1"}, "notes": ["A carrier's mass is the harmonic mean over directions.", "The distance to the next band is the least at one k-point, among the states within 0.1 eV of the edge.", "Coordinates of k are in the reciprocal axes of the conventional cell.", "The remaining notes are on the crystal's structure and ground state.", "The gap in r²SCAN is typically 20 to 30% too narrow, by our tests."], "caution": "Some of these results are doubtful; see the notes after them.", "structure": {"cell": {"a": 6.399, "b": 6.795, "c": 8.186, "beta": 127.24}, "sites": [["Ca", "4e", 0.1501, 0.1283, 0.3755], ["Se", "4e", 0.3549, 0.6625, 0.5978], ["O", "4e", 0.086, 0.6853, 0.981], ["O", "4e", 0.2109, 0.028, 0.9309], ["O", "4e", 0.397, 0.5841, 0.813]], "relaxed_in": "r²SCAN", "starting_structure": "a calculated one from the Materials Project"}, "values": {"electron_mass_mₑ": 1.5, "electron_masses_by_direction_mₑ": {"at 3° from the normal to the ab plane": 0.97, "at 3° from a": 1.3, "along b": 5.4}, "electron_density_of_states_mass_mₑ": 2.6, "effective_density_of_conduction_states_at_300_K_per_cm3": 1.1e+20, "conduction_bottom_at": "near k = (0, 0.22, 0)", "distance_to_the_next_conduction_band_eV": 0.08, "hole_mass_mₑ": 4.6, "hole_masses_by_direction_mₑ": {"along a": 2.2, "normal to the ab plane": 8.0, "along b": 12}, "hole_density_of_states_mass_mₑ": 8.8, "effective_density_of_valence_states_at_300_K_per_cm3": 6.6e+20, "valence_top_at": "zone-boundary point k = (0.5, 0.5, −0.5)", "distance_to_the_next_valence_band_eV": 0.0}, "ground_state": {"method": "r²SCAN", "program": "dft", "energy_above_hull_meV_per_atom": 0, "magnetic_order": "none"}, "notes_on_the_results": {"notes": ["Two bands meet at the valence top.", "The remaining notes are on the crystal's structure and ground state.", "Learned potentials relaxed some other structures of this formula and put them higher, and DFT didn't calculate them, so one may still be lower."], "on_the_method": {"known_error": "We have no test on bands as narrow as its holes', whose masses depend strongly on the functional, and whose real carriers often hop as small polarons, while in our tests the electrons' masses of 12 semiconductors were 8% off HSE06's."}}, "run_times": {"this_property": ["r²SCAN single point with band energies, 6 runs (20 atoms, 36 k-points): from 12 s (bands at 104 k-points) to 31 s (bands at 320 k-points) on 16 vCPUs (AMD EPYC), summing to 2.2 min.", "r²SCAN single point with band energies (20 atoms, 36 k-points, bands at 2 k-points): 7 s on 4 vCPUs (AMD EPYC).", "BoltzTraP2, band interpolation and Boltzmann transport (20 atoms, 6 bands, 668 irreducible k-points): 17 s on 4 vCPUs (AMD EPYC).", "Together these used 37 vCPU-minutes."]}}